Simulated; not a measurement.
{"formula": "Ba4Ga2O7", "space_group": "P2_1/c", "property": "vacancy", "of": {"defect": "Ba vacancy", "charge": 0}, "method": {"name": "r²SCAN supercell, relaxed in a fixed cell", "program": "dft", "known_error": "In 25 pure metals the vacancy's energy was 0.3 eV from the measured one on average and up to 1.1 eV off, and five vacancies other than O's in compounds with a gap were 0.2 to 1.1 eV too low; no alloy or metallic compound was checked, and of magnetic compounds only two oxides, whose O vacancies were 0.3 and 0.9 eV too high."}, "notes": ["Only the neutral defect was calculated, though in a crystal with a gap a charged one may cost less.", "An element's sites are numbered in the order in which the structure lists them.", "The remaining notes are on the crystal's structure and ground state.", "The gap in r²SCAN is typically 20 to 30% too narrow, by our tests."], "caution": "Some of these results are doubtful; see the notes after them.", "values": {"formation_energy_with_its_atom_put_in_its_element_eV": null, "element_as": null, "change_of_net_moment_muB": null}, "structure": {"cell": {"a": 17.72, "b": 10.683, "c": 7.293, "beta": 98.77}, "sites": [["Ba", "4e", 0.0773, 0.0841, 0.6754], ["Ba", "4e", 0.0964, 0.7144, 0.5066], ["Ba", "4e", 0.2452, 0.2142, 0.9566], ["Ba", "4e", 0.2503, 0.5452, 0.7945], ["Ba", "4e", 0.4043, 0.7365, 0.5486], ["Ba", "4e", 0.4194, 0.1044, 0.6696], ["Ga", "4e", 0.0661, 0.0737, 0.2036], ["Ga", "4e", 0.2652, 0.5599, 0.299], ["Ga", "4e", 0.4106, 0.071, 0.187], ["O", "2a", 0, 0, 0], ["O", "4e", 0.0064, 0.6559, 0.1816], ["O", "4e", 0.1001, 0.5682, 0.8381], ["O", "4e", 0.1418, 0.1848, 0.1793], ["O", "4e", 0.1827, 0.5344, 0.4186], ["O", "4e", 0.2609, 0.0613, 0.6176], ["O", "4e", 0.2842, 0.7196, 0.2319], ["O", "4e", 0.3445, 0.1773, 0.2837], ["O", "4e", 0.3524, 0.0023, 0.9682], ["O", "4e", 0.4254, 0.5638, 0.8481], ["O", "4e", 0.4946, 0.1603, 0.1497]], "relaxed_in": "r²SCAN", "starting_structure": "a measured one from the Crystallography Open Database"}, "ground_state": {"method": "r²SCAN", "program": "dft", "energy_above_hull_meV_per_atom": 0, "magnetic_order": "none"}, "notes_on_the_results": {"notes": ["Those differ slightly, which adds to the error of any difference between the runs, and can by itself fail a check.", "Its energy isn't settled. Of the 127 atoms over 5.0 Å away, it moves 3 by more than the 0.5 Å that is allowed. The largest such move is O's 0.54 Å, so the supercell may be too small for it, or the crystal unstable. In a supercell of 156 atoms that repeats every 12.9 Å, the calculation gave 7.84 eV for the vacancy on Ba2, against bcc Ba (space group Im-3m). A lone vacancy's energy in this crystal may be very different, so nothing here counts as a value. A learned potential (PET-OMat) gave DFT its first guess. 12 further starting structures for DFT, on three of the sites, had a new bond between two of the vacancy's anions. One of those gave the lowest form. Such a starting structure might lower another site too."]}, "run_times": {"this_property": ["Choice of a supercell: 1 s on 16 vCPUs (AMD EPYC).", "The learned potential PET-OMat, relaxations of a supercell with a vacancy (155 atoms, 6 defect positions): 8.9 min on 16 vCPUs (AMD EPYC).", "r²SCAN relaxation in a fixed cell, 38 runs (3 k-points): from 1.9 min (155 atoms, 6 steps) to 15 min (155 atoms, spin-polarised, 19 steps) on 16 vCPUs, summing to 3.3 h.", "r²SCAN single point, 73 runs: from 10 s (78 atoms, 6 k-points) to 4.8 min (155 atoms, 3 k-points, spin-polarised) on 16 vCPUs, summing to 3.3 h.", "r²SCAN single point, 12 runs (155 atoms, 3 k-points, spin-polarised): 8.2 to 21 min each on 16 vCPUs, summing to 3.1 h.", "Together these used 158 vCPU-hours.", "Its runs, timed or not, include those on the perfect crystal, but not any shared ones behind its element's energy."]}}